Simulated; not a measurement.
{"formula": "Fe3Rh4Zn", "space_group": "Pmmm", "property": "Bader charges", "method": {"name": "r²SCAN, with Bader's analysis of the density", "program": "our DFT code", "known_error": "In our tests on over 100 crystals, our DFT code's and VASP's mean charges of an element differed by 0.01 e in the median, and by about 0.3 e at most, in perchlorates, where our DFT code's match a calculation with all the electrons."}, "notes": ["A Bader charge is not an oxidation state: in a salt it's usually smaller, and in an alloy it also counts how the atoms share the space.", "Our own script averages the atoms' charges, and gives any maximum of the density on a bond between two like atoms of a non-metal or metalloid to those atoms.", "Electrons between the atoms, as in an electride, count as an atom's unless the density has a maximum there.", "The remaining notes are on the crystal's structure and ground state.", "r²SCAN puts the magnetic metals Cr, Fe and Co too low in energy beside many of their compounds, so one that has been made can seem unstable, most of all where that element is among its competing phases.", "r²SCAN can give a metal moments that are too large, or that the real one lacks, and can choose the wrong order."], "caution": "The crystal's structure or ground state is in some doubt; see the notes after the results.", "values": {"mean_charges_e": {"Fe": 0.71, "Rh": -0.63, "Zn": 0.42}, "mean_basin_volumes_Å3": {"Fe": 10.2, "Rh": 16.5, "Zn": 10.7}}, "structure": {"cell": {"a": 2.994, "b": 4.237, "c": 8.444}, "sites": [["Fe", "1a", 0, 0, 0], ["Fe", "2r", 0, 0.5, 0.2536], ["Rh", "1f", 0.5, 0.5, 0], ["Rh", "1h", 0.5, 0.5, 0.5], ["Rh", "2s", 0.5, 0, 0.2441], ["Zn", "1c", 0, 0, 0.5]], "relaxed_in": "r²SCAN", "starting_structure": "a calculated one from the Alexandria database"}, "ground_state": {"method": "r²SCAN", "program": "our DFT code", "energy_above_hull_meV_per_atom": 17, "magnetic_order": "ferromagnetic"}, "notes_on_the_results": {"notes": ["The remaining notes are on the crystal's structure and ground state.", "The crystal lies 17 meV per atom above another structure of this formula, one built by analogy with a form of Sc₃Rh₄Zn, in space group R-3m.", "The ground state leaves out spin–orbit coupling, which is strong on Rh, and can change or remove the moments, and with them the order and any gap."]}, "run_times": {"this_property": ["Our DFT code, r²SCAN single point with Bader charges (8 atoms, 840 k-points, spin-polarised): 25 s on 16 vCPUs (AMD EPYC)."]}}